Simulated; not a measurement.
{"property": "core-level binding energies and their shifts (XPS)", "surface": "bare α-Al₂O₃(0001)", "species": "ZrCl4 (zirconium tetrachloride), adsorbed whole. Its Zr is bonded to 3 O of the surface; 3 of its Cl are each bonded to 1 Al of the surface.", "structure_from": "r²SCAN+rVV10 in our DFT code relaxed it, after a search with a learned potential. It's the lowest structure found in which the adsorbate stays whole, and its reactions, which may lead lower, weren't searched for. In that functional it lies at -4.38 eV from the clean slab and the free adsorbate.", "series": ["Core levels after adsorption of compounds of Zr on bare α-Al₂O₃(0001), changing the ligands", "Core levels after adsorption of the compounds MCl4 on bare α-Al₂O₃(0001), changing the central atom M", "Core levels after adsorption of ZrCl4 on bare oxides, changing the oxide", "Core levels after adsorption of ZrCl4 on bare Al₂O₃, changing its form and face", "Core levels after adsorption of ZrCl4 on α-Al₂O₃(0001), changing how the surface is ended"], "slab": "The slab was cut from the bulk crystal, with 4 Al–O₃–Al layers, of which the lowest is held. Its back is bare and relaxed. Here its cell has 56 Al, 84 O, Zr and 4 Cl in all, on 1.37 nm², which makes 0.73 of the added species per nm².", "definition": "A binding energy is the energy that takes one electron out of that atom's core shell, with the other electrons relaxed and the nuclei held, as in the main line of an X-ray photoelectron spectrum (XPS). It counts from the clean face's vacuum level, with the substrate's own lines held where they are on the clean face, as spectra are aligned in practice. A measured spectrum counts from the sample's Fermi level, and so lies several eV lower, so it's the distances between the lines here, the substrate's included, that compare with one. A shift is this line less the other, so that a positive one is a higher binding energy. Its initial-state part is the change in the depth of the shell's Kohn–Sham level without a hole, and its final-state part is the rest, which is negative where the hole is better screened. Satellites, multiplets and vibrations are left out.", "method": "Plane-wave PAW DFT in VASP 6.6.1, in r²SCAN, HSE06 and PBEsol, all on that one structure, with a cutoff of 450 eV, real-space projectors, Gaussian smearing of 0.05 eV, the Γ point, and the Coulomb kernel cut off across the vacuum. The PAW files are Al_GW, O, Zr_sv and Cl_GW. Each energy is the difference of two self-consistent total energies, with and without the hole (ΔSCF). The hole is spherical and has no spin, and the rest of the core is frozen. The runs have no spin. The electron leaves the slab. Our own classical correction turns the thin slab, with a hole in every cell, into a thick solid with one hole. It treats the hole as a charge in a layered dielectric (after Komsa and Pasquarello, Phys. Rev. Lett. 110, 095505, 2013), whose permittivity is the slab's own answer to a field in r²SCAN. With a hole the bands' fillings are held, with few or no empty bands, so VASP's warnings of too few bands and of their order are expected. The energy is minimised until a step gains under 3 meV, or for at most 16 steps (twice, if those still gain over 30), in PBEsol from the ground state's orbitals, and then in each other functional from the last one's. That aims at the state which grows out of the ground state, though where the hole pulls an empty level down, electrons can drift into it. Charges are Bader's, from critic2, and count the hole's own. They're only a rough guide to a shift, since a hole makes its atom's basin swell, and the border between two atoms of one element moves easily. So a species' gain of Bader electrons overstates what the hole draws from the slab, most of all where its atom is bonded to the surface. A bond here is a distance within about 0.4 Å of the sum of two covalent radii.", "scale": "The calculation gives only differences, so each functional is made to match one measured line of each element, which no shift depends on: Zr 3d5/2 at 178.8 eV from the Fermi level in zirconium (as given by the X-Ray Data Booklet), with HSE06 made to match r²SCAN on ZrCl4 gas instead; Cl 2p3/2 at 207.39 eV in HCl gas (as given by Beach, 1985); O 1s at 539.9 eV in H2O gas (as given by Ozaki et al., 2016); Al 2p3/2 at 72.7 eV from the Fermi level in aluminium (as given by Preobrajenski et al., 2021), with HSE06 made to match r²SCAN on AlCl3 gas instead. ", "known_errors": "Our lab check was on OH, water and small molecules on oxides, half of them on TiO₂. r²SCAN missed 14 measured shifts between two lines of one element in one sample by 0.30 eV on average, or 11% of their mean size (HSE06 by 0.31 eV and PBEsol by 0.29 eV), and by 1.1 at most, and had the right sign in 14 of the 14 of 0.2 eV or more. It missed 4 distances between lines of unlike elements by 0.34 eV on average, or 0.16% (HSE06 by 0.26 eV and PBEsol by 0.53 eV), and by 0.5 at most. That met our own marks. It had no case like this one, with such a species on this sort of substrate, so these values' errors may be larger. A transition metal's own line in a compound is less sure: r²SCAN missed 6 measured shifts of Ti, Cr, Fe and Co between gases by 0.45 eV on average, or 18% (HSE06 by 0.30 eV). The scale of Zr and Al is set in a metallic crystal, and carries over to other materials less well. On such scales r²SCAN's binding energies of gases were off from measurements by -0.1 to +0.1 eV for Sn, -1.2 to -0.3 eV for Ti, -1.1 to -0.3 eV for Cr, +0.3 to +0.4 eV for Fe and +0.2 to +0.9 eV for Co (at most 0.3%), and no other element was tested. A distance between such a line and another element's has that error too, and shifts between like compounds should be surer. On the molecules by which we chose the PAW files, r²SCAN's shifts differed on average from those of all-electron PySCF, whose whole core relaxes, by 0.05 eV for Zr (2%; 4 molecules; 0.05 eV in the final-state part alone), 0.09 eV for Cl (3%; 7 molecules; 0.03 eV in the final-state part alone), 0.03 eV for O (2%; 8 molecules; 0.05 eV in the final-state part alone) and 0.15 eV for Al (6%; 6 molecules; 0.09 eV in the final-state part alone). In tests on a few insulators and semiconductors, a line moved by 0.03 eV on average and 0.16 at most with the holes twice as far apart, at the same coverage (21 holes, in PBEsol); by 0.03 eV on average and 0.10 at most with a thicker slab (9 holes, in PBEsol); by 0.01 eV on average and 0.08 at most with a finer k-mesh (15 holes, in PBEsol); by 0.03 eV on average and 0.13 at most with a cutoff of 600 eV and exact projectors (9 holes, in r²SCAN). Between our thin slabs of one compound, the distance of the substrate's own lines from each other varies by up to about 0.4 eV (0.7 in SrTiO₃). No shift of a surface species from a free molecule was checked against measurements, and such a one also has the error of the face's vacuum level. The lines are for this coverage, and include the field of the species in the other cells. In three PBEsol tests outside metals, a quarter of the coverage moved a line by 0.14 to 0.37 eV, or 14 to 27% of the species' change to the vacuum level. A line also depends on its structure: bonds 0.02 Å shorter moved one molecule's Hf 4f by 0.22 eV.", "substrate": {"about": "Its own lines are of a hole on one atom near the clean slab's middle, which is only 3 Å under its outermost atoms, moved by their initial-state shifts to the mean of that element's atoms there.", "binding_energy_eV": {"Al 2p3/2": {"r²SCAN": 78.69, "HSE06": 78.57, "PBEsol": 78.47}, "O 1s": {"r²SCAN": 535.34, "HSE06": 535.24, "PBEsol": 535.46}}, "electronic_permittivity_in_the_slab's_middle_in_r²SCAN": 3.2, "change_of_the_vacuum_level_from_the_clean_face's_in_r²SCAN_eV": 0.5}, "lines": [{"line": "Zr 3d5/2", "atom": "Zr1", "which_is": "Zr in ZrCl4, bonded to 4 Cl, and to 3 O of the surface", "atoms_like_it_with_itself": 1, "bond_lengths_ang": {"Cl": [2.42, 2.58, 2.62, 2.63], "surface O": [2.08, 2.14, 2.31]}, "height_over_the_clean_face's_outermost_heavy_atom_ang": 1.5, "doubt": "Its energy was slow to settle, probably as electrons drifted into a level that the hole pulls down. So every functional's value may include some or all of that transfer, and a measured line may be split, or lie higher. ", "binding_energy_eV": {"r²SCAN": 187.99, "HSE06": 188.03, "PBEsol": 187.54}, "shifts": [{"from": "free ZrCl4's Zr bonded to 4 Cl", "eV": {"r²SCAN": -1.36, "HSE06": -1.32, "PBEsol": -1.42}, "initial-state_part_in_r²SCAN_eV": -0.2, "final-state_part_in_r²SCAN_eV": -1.16}], "in_r²SCAN": {"bader_charge_without_and_with_the_hole_e": [2.49, 2.43], "species'_gain_of_bader_electrons_with_the_hole": 0.48, "correction_for_the_hole's_images_already_included_eV": 2.36}}, {"line": "Cl 2p3/2", "atom": "Cl2", "which_is": "Cl in ZrCl4, bonded to Zr, and to Al of the surface", "atoms_like_it_with_itself": 2, "bond_lengths_ang": {"Zr": [2.62], "surface Al": [2.27]}, "height_over_the_clean_face's_outermost_heavy_atom_ang": 2.4, "binding_energy_eV": {"r²SCAN": 204.59, "HSE06": 204.61, "PBEsol": 204.59}, "shifts": [{"from": "free ZrCl4's Cl bonded to Zr", "eV": {"r²SCAN": -1.41, "HSE06": -1.42, "PBEsol": -1.42}, "initial-state_part_in_r²SCAN_eV": -0.62, "final-state_part_in_r²SCAN_eV": -0.79}], "in_r²SCAN": {"bader_charge_without_and_with_the_hole_e": [-0.74, 0.0], "species'_gain_of_bader_electrons_with_the_hole": 0.19, "correction_for_the_hole's_images_already_included_eV": 2.44}}, {"line": "Cl 2p3/2", "atom": "Cl3", "which_is": "Cl in ZrCl4, bonded to Zr, and to Al of the surface", "atoms_like_it_with_itself": 1, "bond_lengths_ang": {"Zr": [2.58], "surface Al": [2.29]}, "height_over_the_clean_face's_outermost_heavy_atom_ang": 2.6, "binding_energy_eV": {"r²SCAN": 205.09, "HSE06": 205.11, "PBEsol": 205.07}, "shifts": [{"from": "free ZrCl4's Cl bonded to Zr", "eV": {"r²SCAN": -0.91, "HSE06": -0.91, "PBEsol": -0.94}, "initial-state_part_in_r²SCAN_eV": -0.14, "final-state_part_in_r²SCAN_eV": -0.77}], "in_r²SCAN": {"bader_charge_without_and_with_the_hole_e": [-0.73, 0.02], "species'_gain_of_bader_electrons_with_the_hole": 0.2, "correction_for_the_hole's_images_already_included_eV": 2.45}}, {"line": "Cl 2p3/2", "atom": "Cl4", "which_is": "Cl in ZrCl4, bonded to Zr", "atoms_like_it_with_itself": 1, "bond_lengths_ang": {"Zr": [2.42]}, "height_over_the_clean_face's_outermost_heavy_atom_ang": 2.7, "binding_energy_eV": {"r²SCAN": 203.3, "HSE06": 203.3, "PBEsol": 203.36}, "shifts": [{"from": "free ZrCl4's Cl bonded to Zr", "eV": {"r²SCAN": -2.7, "HSE06": -2.72, "PBEsol": -2.65}, "initial-state_part_in_r²SCAN_eV": -1.63, "final-state_part_in_r²SCAN_eV": -1.07}], "in_r²SCAN": {"bader_charge_without_and_with_the_hole_e": [-0.62, 0.06], "species'_gain_of_bader_electrons_with_the_hole": 0.21, "correction_for_the_hole's_images_already_included_eV": 2.48}}, {"line": "O 1s", "atom": "O5", "which_is": "surface O bonded to 3 Al, and to Zr of the species", "atoms_like_it_with_itself": 1, "bond_lengths_ang": {"Al": [1.79, 1.89, 2.0], "species Zr": [2.31]}, "height_over_the_clean_face's_outermost_heavy_atom_ang": -0.1, "binding_energy_eV": {"r²SCAN": 536.13, "HSE06": 536.09, "PBEsol": 536.22}, "shifts": [{"from": "the substrate's own line", "eV": {"r²SCAN": 0.79, "HSE06": 0.85, "PBEsol": 0.76}, "initial-state_part_in_r²SCAN_eV": 0.87, "final-state_part_in_r²SCAN_eV": -0.08}], "in_r²SCAN": {"bader_charge_without_and_with_the_hole_e": [-1.61, -0.94], "correction_for_the_hole's_images_already_included_eV": 2.25}}, {"line": "O 1s", "atom": "O6", "which_is": "surface O bonded to 3 Al, and to Zr of the species", "atoms_like_it_with_itself": 2, "bond_lengths_ang": {"Al": [1.82, 1.93, 2.02], "species Zr": [2.14]}, "height_over_the_clean_face's_outermost_heavy_atom_ang": -0.1, "binding_energy_eV": {"r²SCAN": 536.41, "HSE06": 536.37, "PBEsol": 536.49}, "shifts": [{"from": "the substrate's own line", "eV": {"r²SCAN": 1.07, "HSE06": 1.13, "PBEsol": 1.03}, "initial-state_part_in_r²SCAN_eV": 1.25, "final-state_part_in_r²SCAN_eV": -0.18}], "in_r²SCAN": {"bader_charge_without_and_with_the_hole_e": [-1.57, -0.94], "correction_for_the_hole's_images_already_included_eV": 2.26}}, {"line": "Al 2p3/2", "atom": "Al7", "which_is": "surface Al bonded to 3 O, and to Cl of the species", "atoms_like_it_with_itself": 3, "bond_lengths_ang": {"O": [1.68, 1.72, 1.82], "species Cl": [2.25]}, "height_over_the_clean_face's_outermost_heavy_atom_ang": 0.4, "binding_energy_eV": {"r²SCAN": 79.1, "HSE06": 79.04, "PBEsol": 78.92}, "shifts": [{"from": "the substrate's own line", "eV": {"r²SCAN": 0.4, "HSE06": 0.47, "PBEsol": 0.45}, "initial-state_part_in_r²SCAN_eV": 0.2, "final-state_part_in_r²SCAN_eV": 0.2}], "in_r²SCAN": {"bader_charge_without_and_with_the_hole_e": [2.46, 2.87], "correction_for_the_hole's_images_already_included_eV": 2.27}}], "agreement_of_the_functionals": {"shifts_whose_sign_they_agree_on": 7, "shifts_whose_sign_they_disagree_on": 0, "their_mean_span": "0.07 eV, or 5% of the shifts' mean size"}, "clean_face's_top_atoms'_binding_energies_in_r²SCAN_eV": ["Al bonded to 3 O, 0.0 Å deep: 79.04", "O bonded to 3 Al, 0.1 Å deep: 535.48", "Al bonded to 6 O, 1.0 Å deep: 78.19", "Al bonded to 6 O, 1.3 Å deep: 78.65"], "structure": {"about": "In Å, with z along the outward normal. The atoms with lines are numbered, and the rest of the species and the slab's nearest atoms follow.", "cell_ang": [[12.576, 0.0, 0.0], [-6.288, 10.891, 0.0], [0.0, 0.0, 20.0]], "atoms": ["Zr1 0.00 0.00 0.00", "Cl2 -2.29 0.91 0.88", "Cl3 -0.70 -2.27 1.02", "Cl4 0.58 2.03 1.19", "O5 -1.23 -1.10 -1.61", "O6 1.23 -0.64 -1.63", "Al7 2.72 0.30 -1.18", "Cl 2.43 -0.45 0.92", "O 4.19 -0.29 -1.73", "O 2.28 1.89 -1.69", "Al -1.04 -2.82 -1.17", "Al -2.82 -0.72 -2.57", "Al 1.65 -2.27 -2.56", "Al -0.15 -0.21 -3.04", "O -0.45 1.27 -1.59", "Al -2.09 1.91 -1.15", "O -1.70 0.23 -3.87", "O 0.28 -1.79 -3.84", "O 1.02 0.94 -3.83", "O 2.75 -1.29 -3.80", "O -2.52 -2.16 -3.80", "O -3.21 0.83 -1.83", "O -3.92 -1.81 -1.67", "O 0.51 -3.34 -1.72", "O 3.16 -2.67 -1.67", "O -2.30 -3.85 -1.67", "Al 5.28 0.83 -2.58", "O 4.86 2.34 -1.68", "O 3.87 1.32 -3.85", "Al 4.37 -1.76 -2.84", "Al 3.46 2.88 -2.82", "Al 0.77 2.38 -2.54"]}, "run_times": ["the ground state of a slab in VASP, in PBEsol and then r²SCAN and then HSE06, with its answer to a field (145 atoms): 2,796 s on 16 vCPUs (AMD EPYC).", "a core hole of a slab in VASP, in PBEsol and then r²SCAN and then HSE06, 7 runs (145 atoms): 856 to 1,479 s each on 16 vCPUs (AMD EPYC)."]}